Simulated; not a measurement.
{"formula": "Ni2P2O7", "space_group": "P2_1/c", "property": "magnetic ordering temperature, exchange couplings and magnons", "method": {"name": "r²SCAN+U (U = 2.4 eV on Ni) fit to collinear orders' energies, with a classical Monte Carlo", "program": "The DFT code and UppASD 6.0.2", "known_error": "On oxides and fluorides with a U it was mostly too low, and came within a quarter of the measured ordering temperature for 7 of 9 in our first test but only 1 of 11 in a second, where it gave 0.1 to 2 times the measured one, and it was far too high for a ferromagnetic iodide."}, "notes": ["These values belong to the calculated collinear order, which may well not be the real one, and another order would have others.", "The couplings are from the energies of collinear orders, with the relaxed crystal held. 23 runs were made, in cells of up to 44 atoms. The k-meshes have 20 to 48 points.", "The Curie–Weiss temperature is much rougher than an ordering temperature, and can have the wrong sign where couplings compete.", "A coupling's neighbours are the number of such pairs that an atom of its first site has, on average.", "With the same couplings, quantum spins S would have mean-field and Curie–Weiss temperatures (S + 1)/S times as large as these classical ones.", "With a U the couplings and magnons may still be too strong. Classical spins order too low, which can hide that in the temperature.", "The remaining notes are on the crystal's structure and ground state.", "In our tests on oxides of divalent Mn or Ni, the gap in r²SCAN with a U was mostly too narrow, by up to 1.8 eV.", "r²SCAN+U can choose the wrong magnetic order, or give one to a crystal that really has none."], "caution": "Some of these results are doubtful; see the notes after them.", "values": {"neel_temperature_K": null, "mean_field_temperature_K": null, "curie_weiss_temperature_K": -11, "model_keeps_the_order": null, "magnon_bandwidth_meV": null, "mean_spins_with_what_they_induce_μB": {"Ni": 2.0}, "chief_couplings": [{"pair": "Ni–Ni", "distance_Å": 3.2, "neighbours": 2, "spins": "parallel", "J_meV": 0.27}, {"pair": "Ni–Ni", "distance_Å": 3.36, "neighbours": 1, "spins": "opposed", "J_meV": -1.15}, {"pair": "Ni–Ni", "distance_Å": 4.75, "neighbours": 1, "spins": "opposed", "J_meV": 0.07}, {"pair": "Ni–Ni", "distance_Å": 5.22, "neighbours": 2, "spins": "parallel", "J_meV": 0.15}, {"pair": "Ni–Ni", "distance_Å": 5.33, "neighbours": 1, "spins": "opposed", "J_meV": -1.0}, {"pair": "Ni–Ni", "distance_Å": 6.42, "neighbours": 2, "spins": "parallel", "J_meV": -0.34}, {"pair": "Ni–Ni", "distance_Å": 6.5, "neighbours": 2, "spins": "opposed", "J_meV": -0.32}, {"pair": "Ni–Ni", "distance_Å": 6.76, "neighbours": 1, "spins": "opposed", "J_meV": -0.2}]}, "structure": {"cell": {"a": 4.474, "b": 9.902, "c": 5.209, "beta": 97.39}, "sites": [["Ni", "4e", 0.4031, 0.1565, 0.5818], ["P", "4e", 0.1426, 0.6119, 0.3428], ["O", "2a", 0, 0, 0], ["O", "4e", 0.1165, 0.2046, 0.2605], ["O", "4e", 0.2864, 0.5425, 0.1271], ["O", "4e", 0.3817, 0.6788, 0.5369]], "relaxed_in": "r²SCAN+U (U = 2.4 eV on Ni)", "starting_structure": "a measured one from the Crystallography Open Database"}, "ground_state": {"method": "r²SCAN+U", "program": "dft", "energy_above_hull_meV_per_atom": 0, "magnetic_order": "antiferromagnetic"}, "notes_on_the_results": {"notes": ["They are fitted to E = −Σ J e·e over pairs of unit vectors, so a positive J favours parallel spins. There are 14 couplings, out to 6.9 Å, which take in those of longer bonds. Of the couplings, 6 are too small to tell from none, and taken as none. The fit has no separate term for 2 bonds within that reach. The fit misses the energies by 0.06 meV per spin, where those energies span 3.1 meV per spin. So large a misfit could hide weak couplings that matter, so the results are rough.", "All of one atom's couplings add up to: Ni +3.10 meV. In such a sum each counts as positive where it favours this order. In the model, parallel spins lie 2.9 meV per spin above this order, with the structure held.", "Cooled in UppASD, the model ends in a spiral or canted state, 0.09 meV per spin below this order. That gain is 5.5% of the cooled state's energy. In that state the Ni–Ni pairs at 5.22 Å that are parallel in this order have a mean cosine of +0.22, and the Ni–Ni pairs at 6.42 Å that are parallel in this order have a mean cosine of −0.22. The gain is under twice what the fit misses its own energies by, so it doesn't show which state is really lower.", "In a classical Monte Carlo (UppASD) the cooled state orders at 7.0 K, against 13 K in mean field. Since that state isn't the collinear order that was calculated, neither of its temperatures is given as a value."]}, "run_times": {"this_property": ["r²SCAN+U single point, 3 runs (22 atoms, 48 k-points, spin-polarised): 25 to 46 s each on 4 vCPUs (AMD EPYC), summing to 1.9 min.", "r²SCAN+U single point, 20 runs (spin-polarised): from 10 s (22 atoms, 48 k-points) to 20 s (44 atoms, 24 k-points) on 16 vCPUs (AMD EPYC), summing to 4.7 min.", "UppASD, classical Heisenberg Monte Carlo temperature scan with the model's ground state (4 spins and 24 couplings per cell, supercells of some thousands of spins): 32 s on 16 vCPUs (AMD EPYC).", "Together these used 91 vCPU-minutes."]}}